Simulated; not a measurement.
{"formula": "C22H14F2", "space_group": "P-1", "property": "refractive index and optical absorption", "method": {"name": "r²SCAN+rVV10 by independent particles, moved to HSE06's gap, without excitons, local fields, phonons or spin–orbit coupling", "program": "dft", "known_error": "In our tests on three crystals of molecules or rare-gas atoms the refractive index was 6 to 9% too high, partly because their relaxed cells are denser than the measured ones."}, "notes": ["Local fields, which are strong in a molecule or a molecular ion, would lower the index most along its bonds, and can halve the birefringence.", "The onsets rest on HSE06's gap, which is too narrow in such crystals, and leave out excitons, which lower a real edge and so take back much of that error, or reverse it. In our two tests, that gap lay 0.3 and 0.4 eV above the measured edge of absorption.", "Coordinates of k are in the reciprocal axes of the conventional cell.", "The remaining notes are on the crystal's structure and ground state.", "In a crystal of molecules, the gap in r²SCAN+rVV10 was typically 35 to 45% narrower than by G₀W₀ in our tests."], "structure": {"cell": {"a": 8.346, "b": 9.147, "c": 11.003, "alpha": 87.93, "beta": 75.76, "gamma": 64.34}, "sites": [["C", "2i", 0.0148, 0.2693, 0.3254], ["C", "2i", 0.0231, 0.8216, 0.4044], ["C", "2i", 0.0265, 0.2452, 0.7866], ["C", "2i", 0.041, 0.2439, 0.1969], ["C", "2i", 0.07, 0.804, 0.2726], ["C", "2i", 0.1191, 0.2073, 0.5221], ["C", "2i", 0.153, 0.1774, 0.3845], ["C", "2i", 0.1711, 0.2794, 0.717], ["C", "2i", 0.2057, 0.1228, 0.1299], ["C", "2i", 0.2215, 0.2618, 0.5813], ["C", "2i", 0.2658, 0.3311, 0.7826], ["C", "2i", 0.3168, 0.0547, 0.3131], ["C", "2i", 0.322, 0.3995, 0.3073], ["C", "2i", 0.318, 0.8173, 0.8116], ["C", "2i", 0.3447, 0.0265, 0.1849], ["C", "2i", 0.3698, 0.2996, 0.5175], ["C", "2i", 0.3853, 0.3947, 0.1777], ["C", "2i", 0.3832, 0.8097, 0.6819], ["C", "2i", 0.4096, 0.3619, 0.7194], ["C", "2i", 0.4355, 0.2958, 0.3788], ["C", "2i", 0.436, 0.715, 0.8789], ["C", "2i", 0.4608, 0.3445, 0.5874], ["H", "2i", -0.0055, 0.258, 0.8885], ["H", "2i", 0.0645, 0.6833, 0.8497], ["H", "2i", 0.0986, 0.8624, 0.4512], ["H", "2i", 0.1132, 0.6349, 0.6204], ["H", "2i", 0.181, 0.83, 0.2194], ["H", "2i", 0.1819, 0.4841, 0.3531], ["H", "2i", 0.1795, 0.9025, 0.8595], ["H", "2i", 0.2227, 0.3436, 0.8847], ["H", "2i", 0.2929, 0.891, 0.6278], ["H", "2i", 0.2985, 0.4751, 0.1217], ["H", "2i", 0.4243, 0.9812, 0.3581], ["H", "2i", 0.4711, 0.9323, 0.1286], ["H", "2i", 0.4264, 0.6293, 0.4625], ["H", "2i", 0.4836, 0.4, 0.7695], ["F", "2i", 0.2319, 0.0959, 0.0046], ["F", "2i", 0.3745, 0.7212, 1.0057]], "relaxed_in": "r²SCAN+rVV10", "starting_structure": "a measured one from the Crystallography Open Database"}, "values": {"refractive_index_at_long_wavelengths": 1.86, "electronic_permittivity": 3.47, "refractive_index_at_589_nm": 1.94, "refractive_index_at_589_nm_by_polarisation": {"nearly perpendicular to the ac plane": 1.7, "at 4° from a": 2.0, "perpendicular to the ab plane": 2.09}, "birefringence_at_long_wavelengths": 0.333, "birefringence_at_589_nm": 0.395, "abbe_number": 15, "onset_of_direct_absorption_at_1_per_μm_eV": 3.85, "onset_above_band_gap_eV": 0.07, "onset_of_direct_absorption_at_10_per_μm_eV": 3.87, "direct_absorption_at_589_nm_per_μm": 0, "efficiency_of_an_ideal_solar_cell_0.5_μm_thick_by_direct_absorption_percent": 0.2}, "ground_state": {"method": "r²SCAN+rVV10", "program": "dft", "energy_above_hull_meV_per_atom": 194, "magnetic_order": "none"}, "notes_on_the_results": {"notes": ["Every transition is moved up by 0.67 eV, which makes the least direct gap 3.85 eV, as in HSE06. The band gap in HSE06 is 3.78 eV, and without phonons nothing is absorbed between the two.", "The transition across r²SCAN+rVV10's least direct gap, at the zone-boundary point k = (0, 0.5, −0.5), is weak: its Kane energy 2|p|²/m is 0.85 eV, as a mean over polarisations. That is summed over the 2 transitions within about 0.03 eV of the lowest. The first transition at that point whose mean Kane energy is 1 eV or more lies 0.89 eV higher. But absorption is strong just above that gap, so the transition across the least direct gap doesn't describe the edge.", "Some polarisation reaches 1 per μm at 3.85 eV, and each has done so by 4.14 eV. But they don't all reach it at once until 4.67 eV.", "Up to 11 eV, the mean ε₂, smoothed by 0.1 eV, has peaks of 3.4 at 4.0 eV, 5.0 at 4.9 eV and 1.0 at 7.9 eV.", "The remaining notes are on the crystal's structure and ground state.", "Its volume ends 7% smaller than in the measured structure from which it began. The calculation leaves out thermal and zero-point expansion."]}, "run_times": {"this_property": ["HSE06 single point with band energies (76 atoms, 12 k-points, bands at 6 k-points): 73 s on 32 vCPUs (Intel Xeon).", "r²SCAN+rVV10 single point with independent-particle optics (76 atoms, 24 k-points, 296 bands, k·p interpolation between the k-points): 79 s on 16 vCPUs (Intel Xeon).", "r²SCAN+rVV10 single point with independent-particle optics (76 atoms, 24 k-points, 1 k-point for the optics, 105 empty bands): 69 s on 16 vCPUs (Intel Xeon).", "Together these used 78 vCPU-minutes."]}}